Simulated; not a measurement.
{"formula": "ScHf2AuN", "space_group": "P4/mmm", "property": "plasma frequency and Fermi velocity", "method": {"name": "r²SCAN", "program": "The DFT code and BoltzTraP2 26.3.1", "known_error": "In our tests on 28 metals, its plasma frequencies missed the measured ones by 13% in the median and were mostly too high, most of all in the magnets Fe and FeSn, at 1.7 and 2.6 times the measured."}, "notes": ["BoltzTraP2 interpolated the bands from 231 irreducible k-points. The sums over the Fermi surface are at 300 K, without spin–orbit coupling. The plasma frequency is Drude's, unscreened. All electrons are taken to have one mean free path λ, which isn't calculated. Correlations that make electrons heavier are left out."], "structure": {"cell": {"a": 4.381, "c": 4.363}, "sites": [["Sc", "1a", 0, 0, 0], ["Hf", "2e", 0, 0.5, 0.5], ["Au", "1c", 0.5, 0.5, 0], ["N", "1b", 0, 0, 0.5]], "relaxed_in": "r²SCAN", "starting_structure": "a calculated one from the Alexandria database"}, "values": {"plasma_frequency_eV": 3.32, "rms_fermi_velocity_1e5_m_per_s": 4.76, "resistivity_times_mean_free_path_1e-16_ohm_m2": 22.4, "lowest_plasma_frequency_eV": 2.57, "highest_plasma_frequency_eV": 3.64, "resistivity_times_mean_free_path_along_best_axis_1e-16_ohm_m2": 18.9, "resistivity_times_mean_free_path_along_worst_axis_1e-16_ohm_m2": 35.9}, "ground_state": {"method": "r²SCAN", "program": "dft", "energy_above_hull_meV_per_atom": 54, "magnetic_order": "none"}, "notes_on_the_results": {"notes": ["The plasma frequency is 3.64 eV in the ab plane and 2.57 along c, with a root mean square of 3.32. On their own k-mesh, these sums have 0.31 states per eV and atom at the Fermi level.", "The resistivity times λ is 18.9 × 10⁻¹⁶ Ω m² in the ab plane and 35.9 along c, with a harmonic mean of 22.4."]}, "run_times": {"this_property": ["r²SCAN single point with band energies, 3 runs (5 atoms, 588 k-points): from 12 s (bands at 100 k-points) to 21 s (bands at 320 k-points) on 4 vCPUs (AMD EPYC), summing to 47 s.", "BoltzTraP2, band interpolation and Boltzmann transport, 2 runs (5 atoms): 3 s (4 bands, 100 irreducible k-points) and 4 s (3 bands, 231 irreducible k-points) on 4 vCPUs (Intel Xeon).", "Together these used 3.6 vCPU-minutes."]}}